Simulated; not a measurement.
{"formula": "CaY2Si2S8", "space_group": "Cc", "property": "electric field gradients and quadrupole couplings", "method": {"name": "r²SCAN", "program": "dft", "known_error": "In our tests on 74 crystals, 83 quadrupole couplings of various elements lay typically 10% from the measured ones, and within 25% four times in five, though small ones can be far off."}, "notes": ["The gradients are for atoms at rest. Vzz is the tensor's principal value of largest size. A coupling is the size of eQVzz/h, for the isotope's tabulated quadrupole moment Q (Stone, IAEA, INDC(NDS)-0833, 2021). A site's number counts its element's sites in the structure's order.", "The remaining notes are on the crystal's structure and ground state.", "The gap in r²SCAN is typically 20 to 30% too narrow, by our tests."], "structure": {"cell": {"a": 15.19, "b": 8.935, "c": 9.961, "beta": 120.45}, "sites": [["Ca", "4a", 0, 0.0752, 0], ["Y", "4a", 0.1661, 0.4325, 0.4824], ["Y", "4a", 0.3204, 0.0993, 0.9935], ["Si", "4a", 0.0773, 0.2625, 0.7179], ["Si", "4a", 0.2551, 0.2392, 0.2664], ["S", "4a", 0.0951, 0.0502, 0.8198], ["S", "4a", 0.1069, 0.3223, 0.182], ["S", "4a", 0.2263, 0.3467, 0.7924], ["S", "4a", 0.26, 0.0155, 0.2013], ["S", "4a", 0.3263, 0.3711, 0.1696], ["S", "4a", 0.3324, 0.2503, 0.5132], ["S", "4a", 0.494, 0.2414, 0.9708], ["S", "4a", 0.4981, 0.0934, 0.2878]], "relaxed_in": "r²SCAN", "starting_structure": "a guess, made by putting other elements into another crystal's structure, and relaxing or resizing it with learned potentials"}, "values": {"sites": {"Ca": {"Vzz_1e21_V_per_m2": -2.05, "asymmetry": 0.33, "isotope": "43Ca", "quadrupole_coupling_size_MHz": 2.02, "highest_NQR_line_MHz": 0.428}, "Y1": {"Vzz_1e21_V_per_m2": -8.04, "asymmetry": 0.41}, "Y2": {"Vzz_1e21_V_per_m2": -7.93, "asymmetry": 0.45}, "Si1": {"Vzz_1e21_V_per_m2": 0.82, "asymmetry": 0.76}, "Si2": {"Vzz_1e21_V_per_m2": -0.93, "asymmetry": 0.61}, "S1": {"Vzz_1e21_V_per_m2": 9.06, "asymmetry": 0.46, "Vzz_axis": "towards a neighbouring Si", "isotope": "33S", "quadrupole_coupling_size_MHz": 15.2, "highest_NQR_line_MHz": 7.87}, "S2": {"Vzz_1e21_V_per_m2": 8.62, "asymmetry": 0.37, "Vzz_axis": "towards a neighbouring Si", "isotope": "33S", "quadrupole_coupling_size_MHz": 14.5, "highest_NQR_line_MHz": 7.4}, "S3": {"Vzz_1e21_V_per_m2": 7.79, "asymmetry": 0.33, "Vzz_axis": "towards a neighbouring Si", "isotope": "33S", "quadrupole_coupling_size_MHz": 13.1, "highest_NQR_line_MHz": 6.65}, "S4": {"Vzz_1e21_V_per_m2": 9.18, "asymmetry": 0.59, "Vzz_axis": "towards a neighbouring Si", "isotope": "33S", "quadrupole_coupling_size_MHz": 15.4, "highest_NQR_line_MHz": 8.13}, "S5": {"Vzz_1e21_V_per_m2": 8.15, "asymmetry": 0.2, "Vzz_axis": "towards a neighbouring Si", "isotope": "33S", "quadrupole_coupling_size_MHz": 13.7, "highest_NQR_line_MHz": 6.88}, "S6": {"Vzz_1e21_V_per_m2": 7.12, "asymmetry": 0.32, "Vzz_axis": "towards a neighbouring Si", "isotope": "33S", "quadrupole_coupling_size_MHz": 12.0, "highest_NQR_line_MHz": 6.08}, "S7": {"Vzz_1e21_V_per_m2": 7.12, "asymmetry": 0.4, "Vzz_axis": "towards a neighbouring Si", "isotope": "33S", "quadrupole_coupling_size_MHz": 12.0, "highest_NQR_line_MHz": 6.14}, "S8": {"Vzz_1e21_V_per_m2": 9.01, "asymmetry": 0.68, "Vzz_axis": "towards a neighbouring Si", "isotope": "33S", "quadrupole_coupling_size_MHz": 15.1, "highest_NQR_line_MHz": 8.12}}}, "ground_state": {"method": "r²SCAN", "program": "dft", "energy_above_hull_meV_per_atom": 4, "magnetic_order": "none"}, "notes_on_the_results": {"notes": ["By Löwdin's projections, S1's p orbital along the axis of Vzz holds 1.39 electrons, and the two across it 1.69 each on average; S4's p orbital along the axis of Vzz holds 1.38 electrons, and the two across it 1.67 each on average; S8's p orbital along the axis of Vzz holds 1.38 electrons, and the two across it 1.67 each on average. These counts move charge from anions to cations, so they compare only between sites with like neighbours, and to about 0.03 electron. In our tests such counts followed large changes of a gradient, but not always those of about 10%."]}, "run_times": {"this_property": ["r²SCAN single point with electric field gradients (26 atoms, 72 k-points): 19 s on 16 vCPUs (AMD EPYC).", "r²SCAN single point (26 atoms, 72 k-points): 39 s on 16 vCPUs (AMD EPYC).", "Together these used 15 vCPU-minutes."]}}